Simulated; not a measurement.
{"formula": "ScPdB4", "space_group": "Pbam", "property": "electric field gradients and quadrupole couplings", "method": {"name": "r²SCAN", "program": "our DFT code", "known_error": "In our tests on 74 crystals, 83 quadrupole couplings of various elements lay typically 10% from the measured ones, and within 25% four times in five, though small ones can be far off."}, "notes": ["The gradients are for atoms at rest. Vzz is the tensor's principal value of largest size. A coupling is the size of eQVzz/h, for the isotope's tabulated quadrupole moment Q (Stone, IAEA, INDC(NDS)-0833, 2021). A site's number counts its element's sites in the structure's order.", "The gradient at Pd is what is left of large parts that cancel. In our repeats of gradients over 0.3 × 10²¹ V/m² that passed our other checks, our DFT code's and VASP's sizes differed by over a quarter at 3 of 36 sites of Pd and 12 of 55 of Pt."], "caution": "Some of these results are doubtful; see the notes after them.", "values": {"sites": {"Sc": {"Vzz_1e21_V_per_m2": -0.38, "asymmetry": 0.53, "isotope": "45Sc", "quadrupole_coupling_size_MHz": 2.03, "highest_NQR_line_MHz": 0.422}, "Pd": {"Vzz_1e21_V_per_m2": -0.39, "asymmetry": 0.43, "isotope": "105Pd", "quadrupole_coupling_size_MHz": 6.25, "highest_NQR_line_MHz": 1.81}, "B1": {"Vzz_1e21_V_per_m2": 1.23, "asymmetry": 0.75, "Vzz_axis": "along c", "isotope": "11B", "quadrupole_coupling_size_MHz": 1.21, "highest_NQR_line_MHz": 0.656}, "B2": {"Vzz_1e21_V_per_m2": 1.66, "asymmetry": 0.39, "Vzz_axis": "along c", "isotope": "11B", "quadrupole_coupling_size_MHz": 1.63, "highest_NQR_line_MHz": 0.835}, "B3": {"Vzz_1e21_V_per_m2": 1.35, "asymmetry": 0.32, "Vzz_axis": "along c", "isotope": "11B", "quadrupole_coupling_size_MHz": 1.33, "highest_NQR_line_MHz": 0.675}, "B4": {"Vzz_1e21_V_per_m2": 1.15, "asymmetry": 0.75, "Vzz_axis": "along c", "isotope": "11B", "quadrupole_coupling_size_MHz": 1.13, "highest_NQR_line_MHz": 0.615}}}, "structure": {"cell": {"a": 5.876, "b": 11.4, "c": 3.488}, "sites": [["Sc", "4g", 0.1276, 0.1489, 0], ["Pd", "4g", 0.139, 0.4047, 0], ["B", "4h", 0.0254, 0.6948, 0.5], ["B", "4h", 0.1191, 0.5505, 0.5], ["B", "4h", 0.132, 0.969, 0.5], ["B", "4h", 0.2019, 0.8131, 0.5]], "relaxed_in": "r²SCAN", "starting_structure": "a calculated one from the Alexandria database"}, "ground_state": {"method": "r²SCAN", "program": "our DFT code", "energy_above_hull_meV_per_atom": 83, "magnetic_order": "none"}, "notes_on_the_results": {"notes": ["By Löwdin's projections, B1's p orbital along the axis of Vzz holds 0.85 electrons, and the two across it 0.90 each on average; B2's p orbital along the axis of Vzz holds 0.80 electrons, and the two across it 0.90 each on average; B3's p orbital along the axis of Vzz holds 0.84 electrons, and the two across it 0.91 each on average. These counts move charge from anions to cations, so they compare only between sites with like neighbours, and to about 0.03 electron. In our tests an imbalance of under 0.2 electron followed the gradient poorly.", "At Sc and Pd, a coarser mesh of k-points may change the gradient by up to a quarter, or by 0.04 × 10²¹ V/m² where it is small."]}, "run_times": {"this_property": ["Our DFT code, r²SCAN single point with electric field gradients, 2 runs (24 atoms): 10 s (360 k-points) and 11 s (756 k-points) on 16 vCPUs (AMD EPYC).", "Our DFT code, r²SCAN single point (24 atoms, 360 k-points): 24 s on 16 vCPUs (Intel Xeon).", "Together these used 12 vCPU-minutes."]}}